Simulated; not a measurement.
{"formula": "BaRh3B2", "space_group": "P6/mmm", "property": "relaxed structure and formation energy", "method": {"name": "r²SCAN", "program": "dft", "known_error": "On alloys and other crystals with few anions or none in our tests, it missed measured formation enthalpies by 0.05 eV per atom and volumes by 1.5% on average. Its competing phases and elements may have used any of our builds. Put on one zero, their energies agreed within 0.13 meV per atom in nine of ten, but about one magnetic run in fifty ended in another state."}, "notes": ["A learned potential took the relaxation's first steps, and DFT finished it. No distortion of lower symmetry was looked for, except any that an order of spins or orbitals brings, so the crystal may be unstable against one.", "The hull is built from a list of measured and predicted phases of these elements, in the same method. Most of those were relaxed by a learned potential and then loosely by DFT, which in a few left the potential's cell as it was.", "In our tests the cohesive energies of 22 transition metals missed by 0.4 eV per atom on average, and a compound carries its elements' errors in proportion.", "The states at the Fermi level are averaged over about 0.1 eV.", "The formation energy is relative to bcc Ba, fcc Rh and α-rhombohedral B.", "Our list of phases has no other structure of this formula, so none was compared."], "structure": {"cell": {"a": 5.745, "c": 2.957}, "sites": [["Ba", "1a", 0, 0, 0], ["Rh", "3g", 0.5, 0, 0.5], ["B", "2c", "1/3", "2/3", 0]], "relaxed_in": "r²SCAN", "before_relaxation": {"source": "a calculated one, made by putting other elements into a structure from the Materials Project or the Crystallography Open Database and relaxing it with the learned potential PET-OMat", "space_group": "P6/mmm", "cell": {"a": 5.777, "c": 2.986}, "sites": [["Ba", "1a", 0, 0, 0], ["Rh", "3g", 0.5, 0, 0.5], ["B", "2c", "1/3", "2/3", 0]]}}, "values": {"formation_energy_eV_per_atom": -0.485, "energy_above_hull_meV_per_atom": 20, "cohesive_energy_eV_per_atom": 5.61, "band_gap_eV": 0.0, "states_at_fermi_level_per_eV_per_atom": 0.29, "unenhanced_sommerfeld_coefficient_mJ_per_K2_per_mol_of_atoms": 0.67, "density_g_per_cm3": 9.19, "volume_Å3_per_atom": 14.08, "magnetic_order": "none", "dimensions_of_bonding": 3, "is_polar": false, "nearest_neighbours_Å": {"Rh–B": 2.22, "Ba–Ba": 2.96}, "neighbours": {"Ba": "2 Ba at 2.96 Å, 12 Rh at 3.23 Å and 6 B at 3.32 Å", "Rh": "4 B at 2.22 Å, 6 Rh (4 at 2.87 and 2 at 2.96 Å) and 4 Ba at 3.23 Å", "B": "6 Rh at 2.22 Å and 3 Ba at 3.32 Å"}, "lowest_mixture_of_other_formulas": [{"formula": "Ba3Rh8B6", "space_group": "Fmmm", "share_of_atoms": 0.597, "formation_energy_eV_per_atom": -0.529, "structure_is_by_analogy": true}, {"formula": "Ba2Rh9B6", "space_group": "R-3m", "share_of_atoms": 0.298, "formation_energy_eV_per_atom": -0.512, "structure_is_from": "our own calculations"}, {"formula": "Ba3Rh7B2", "space_group": "R-3m", "share_of_atoms": 0.105, "formation_energy_eV_per_atom": -0.35, "structure_is_from": "OQMD"}], "energy_above_that_mixture_meV_per_atom": 20}, "notes_on_the_results": {"notes": ["The relaxed crystal is itself among the listed phases, one built by analogy with a form of CaRh₃B₂.", "No lower state came from starting with parallel spins."]}, "run_times": {"relaxation_and_ground_state": ["The learned potential PET-MAD, first guess at the structure, which DFT may not use (6 atoms): 11 s on 4 vCPUs (Intel Xeon).", "r²SCAN single point, 5 runs (6 atoms): from 7 s (432 k-points, light settings) to 12 s (1,377 k-points) on 4 vCPUs (AMD EPYC), summing to 49 s.", "r²SCAN relaxation (6 atoms, 637 k-points, 5 steps): 11 s on 4 vCPUs (AMD EPYC).", "r²SCAN single point with band energies (6 atoms, 637 k-points, bands at 228 k-points): 12 s on 4 vCPUs (AMD EPYC).", "Together these used 5.5 vCPU-minutes."]}}